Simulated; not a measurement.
{"formula": "Ba2SnBi3", "space_group": "Pnma", "property": "Mössbauer parameters", "of": {"nucleus": "119Sn"}, "method": {"name": "r²SCAN+rVV10", "program": "dft", "known_error": "In our tests its isomer shifts missed 27 measured ones by 0.12 mm/s on average, and its splittings were typically a quarter off, and too large for tin(II)."}, "notes": ["The parameters are for atoms at rest. Velocities are for the γ ray of 23.87 keV. The splitting has the sign of eQVzz, for the excited level's tabulated quadrupole moment Q of −132 mb (Stone, IAEA, INDC(NDS)-0833, 2021).", "The isomer shift is against CaSnO₃ or SnO₂, from the density at the nucleus by a straight line that is fitted to the measured shifts of 27 sites. How well it ranks similar crystals hasn't been tested.", "Spin–orbit coupling is left out, which can move the gradients at and beside Sn and Bi. In our tests it moved some heavy elements' by next to nothing, and Bi's in Bi₂Se₃ by over half."], "structure": {"cell": {"a": 7.761, "b": 5.216, "c": 21.917}, "sites": [["Ba", "4c", 0.1752, 0.25, 0.2134], ["Ba", "4c", 0.192, 0.25, 0.4249], ["Sn", "4c", 0.4658, 0.25, 0.5648], ["Bi", "4c", 0.0391, 0.25, 0.651], ["Bi", "4c", 0.1418, 0.25, 0.8131], ["Bi", "4c", 0.2241, 0.25, 0.0489]], "relaxed_in": "r²SCAN+rVV10", "starting_structure": "a calculated one from the Alexandria database"}, "values": {"sites": {"Sn": {"isomer_shift_mm_per_s": 2.5, "quadrupole_splitting_mm_per_s": 0.91, "Vzz_1e21_V_per_m2": -10.9, "asymmetry": 0.22, "Vzz_axis": "at 27° to its shortest bond (to Bi)"}}}, "ground_state": {"method": "r²SCAN+rVV10", "program": "dft", "energy_above_hull_meV_per_atom": 43, "magnetic_order": "none"}, "notes_on_the_results": {"notes": ["By Löwdin's projections, Sn's valence shell holds 1.55 s and 2.47 p electrons, of which the p orbital along the axis of Vzz holds 0.90 electrons, and the two across it 0.79 each on average. These counts move charge from anions to cations, so they compare only between sites with like neighbours, and to about 0.03 electron. In our tests an imbalance of under 0.2 electron followed the gradient poorly. In a few test crystals an s electron was worth about +3.6 mm/s of shift, and a p electron −0.4.", "The remaining notes are on the crystal's structure and ground state.", "Spin–orbit coupling takes the ground state's density of states at the Fermi level from 0.32 to 0.40 per eV per atom."]}, "run_times": {"this_property": ["r²SCAN+rVV10 single point with electric field gradients, 2 runs (24 atoms): 43 s (120 k-points) and 77 s (192 k-points) on 16 vCPUs (Intel Xeon).", "r²SCAN+rVV10 single point (24 atoms, 112 k-points): 1.7 min on 16 vCPUs (Intel Xeon).", "Together these used 59 vCPU-minutes."]}}